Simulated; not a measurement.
{"step": "AlH(CH3)2Br* + ScBr2* → Al(CH3)2Br* + ScHBr2*", "face": "Al₃Sc(111)", "about": "Part of a network of reactions for the thermal atomic layer deposition of Al3Sc on itself. The slab was cut from the crystal at rev-vdW-DF2's lattice (a = 4.094 Å), and is 7.3 Å thick, with its lowest 50% of atoms held and Al and Sc outermost. In rev-vdW-DF2 it had the lowest surface energy of 9 endings of 5 low-index faces that aren't polar, each in its smallest cell, at chemical potentials midway between those of the film's equilibria with its two neighbouring solids. In rev-vdW-DF2's tests of this slab with Cl, CO and an adatom, a finer k-mesh than the energies' moved an energy of adsorption by up to 0.03 eV (2.3%), a wider cell (where the site was the same) by 0.04 eV (2.8%), and more held layers by 0.11 eV (7.6%), where the percentages are of those energies' mean size.", "method": "Plane-wave PAW DFT in our DFT code. rev-vdW-DF2 made the structures and vibrations, from starts that learned potentials proposed, and r²SCAN+rVV10, optB88-vdW and RPBE are single points on those structures. optB88-vdW is close kin to rev-vdW-DF2, so their agreement shows little, and RPBE has no dispersion, so it binds large fragments too weakly. A star marks what is adsorbed. Each fragment is alone in its cell on a clean face, where a film that grows is crowded and rough. Energies are electronic, with no zero-point energy unless they say so. The slab is Al48Sc16, with its lowest 32 atoms held, in a cell of 1.16 nm² by 25 Å, with a dipole correction. Its k-mesh is 2×2 shifted for structures and 3×3 shifted for energies, which are extrapolated from a Gaussian smearing of 0.2 eV. Each energy had a search for lower electronic states. rev-vdW-DF2's also tested for a magnet, and the other methods have spin only where it found one. Wavenumbers are with the slab held still, so by the reduced mass the stretch of a bond to one of its atoms is too low, by up to about half where that atom is much the lighter. Reactants and products are each at their lowest found, and apart, from runs that aren't among those timed here. Atoms count as bonded within 1.22 times the sum of their covalent radii plus 0.1 Å, and hollows of different stacking aren't told apart.", "search": "The learned potential PET-MAD began 18 scans and 40 guesses with the bonds half made, and refined the lowest. Another learned potential climbed from 32 copies of the lowest tops. DFT tried 1 of the lowest paths, and a lower one may exist. Moves between sites and conformers are taken to be faster than the step. One calculator jumped between all these structures, which is the likely cause of any warning on its trajectory's energy.", "known_errors": ["Against 15 barriers of small molecules on Ru, Rh, Ir and NiAl, derived from measurements (three are those of functionals that match molecular beams, one of them RPBE), the mean absolute error was 0.41 eV (46% of the mean size) in rev-vdW-DF2, 0.50 (55%) in r²SCAN+rVV10, 0.35 (39%) in optB88-vdW and 0.16 (18%) in RPBE. On average rev-vdW-DF2 put the 7 from the gas 0.56 eV (77%) too low, the 5 splittings on the surface 0.29 eV (31%) too low and the 3 recombinations 0.28 eV (22%) too high. In rev-vdW-DF2, 29 differences between them of over 0.2 eV (0.87 on average) were 58% off, and 86% had the right sign. So rev-vdW-DF2 missed our pass mark (0.2 eV and 25%, with differences under 50% off and 85% right in sign). RPBE met it. Trends between faces are barely tested. No measured case had a halogen, a precursor or a large ligand, or was on Mo or a silicide.", "In all 26 whole reactions that were checked against tabulated enthalpies (of metal halides, carbonyls and RuO₄), all four methods put the way from the gaseous precursor to the film too far uphill, by a mean 1.6 to 1.9 eV a molecule (47% to 57% of the mean size). Their spread doesn't show this error, and how it's shared among the steps is unknown.", "A random 162 steps were searched again on PET-MAD alone, about three times as hard and from another seed. In rev-vdW-DF2 its top was over 0.1 eV lower (about 14% of a typical barrier) in 24, and that much higher in 11. Only 10 of the lower ones were converged saddles that lead to the products, and those were at most 0.5 eV lower.", "As a test of the program alone, VASP made r²SCAN+rVV10 single points on the same structures for 1099 steps of smaller fragments without spin. Its barriers differed from our DFT code's by a mean 0.004 eV (0.6% of their mean size), and by at most 0.03."], "outcome": "The top is a saddle that was converged on DFT's forces, with a negative curvature along its mode. DFT relaxations from its two sides gave the structures before and after it. Those could stop at 0.05 eV/Å, so either may be a shelf and no true minimum. It's the highest point of a path of several stages, not all of which DFT followed.", "top_above_the_reactants_eV": {"rev-vdW-DF2": -0.04, "r²SCAN+rVV10": -0.04, "optB88-vdW": 0.01, "RPBE": 0.14, "range": "0.18 eV, of values near zero (0.05 eV without RPBE)"}, "reaction_energy_eV": {"rev-vdW-DF2": -0.16, "r²SCAN+rVV10": -0.15, "optB88-vdW": -0.13, "RPBE": -0.11, "range": "0.05 eV, 36% of their mean size (0.03 eV without RPBE)", "signs": "agree"}, "rates": {"about": "By transition-state theory, at kT/h over the highest in free energy of the top and the two sides, with no tunnelling, diffusion or count of equivalent paths. Where two fragments meet, a constant is per site, and is to be multiplied by both coverages. The adsorbate's atoms vibrate harmonically on a rigid slab, with imaginary modes and those under 50 cm⁻¹ raised to that, which understates the entropy of what is loosely bound.", "°C": [200, 300, 400], "forward": {"rev-vdW-DF2_zero_point_change_to_the_top_eV": -0.06, "rev-vdW-DF2_prefactor_over_the_top_at_300_°C_per_s": "1.9e+12", "log10_rate_constant_per_s": {"rev-vdW-DF2": [13.0, 13.1, 13.1], "r²SCAN+rVV10": [13.0, 13.1, 13.0], "optB88-vdW": [12.8, 12.7, 12.7], "RPBE": [11.3, 11.5, 11.7], "range": [1.7, 1.6, 1.4], "range_without_RPBE": [0.2, 0.4, 0.4]}}, "backward": {"rev-vdW-DF2_zero_point_change_to_the_top_eV": -0.04, "rev-vdW-DF2_prefactor_over_the_top_at_300_°C_per_s": "3.0e+12", "log10_rate_constant_per_s": {"rev-vdW-DF2": [11.3, 11.7, 11.9], "r²SCAN+rVV10": [11.4, 11.8, 11.9], "optB88-vdW": [11.3, 11.6, 11.7], "RPBE": [10.1, 10.6, 10.9], "range": [1.3, 1.2, 1.0], "range_without_RPBE": [0.1, 0.2, 0.2]}}}, "in_rev-vdW-DF2": {"apart": {"AlH(CH3)2Br*": "Al to 1 Sc; Br to 1 Sc; H to 1 Al and 1 Sc", "ScBr2*": "Sc to 3 Al and 2 Sc; Br to 1 Sc (×2)", "Al(CH3)2Br*": "Al to 2 Al and 1 Sc; Br to 1 Sc", "ScHBr2*": "Sc to 3 Al and 2 Sc; Br to 1 Sc (×2); H to 1 Al and 1 Sc"}, "along_the_path": {"before": {"eV_against_the_top_on_the_structures_mesh": -0.31, "parting_Al1–H11_Å": 1.75, "forming_H11–Sc12_Å": 2.29, "bonded": "Al to 1 Sc; H to 1 Sc; Sc to 3 Al; Br to 1 Sc (×2)"}, "top": {"eV_against_the_top_on_the_structures_mesh": 0.0, "parting_Al1–H11_Å": 2.02, "forming_H11–Sc12_Å": 2.07, "bonded": "Al to 1 Al and 1 Sc; H to 1 Sc; Sc to 3 Al; Br to 1 Sc (×2)"}, "after": {"eV_against_the_top_on_the_structures_mesh": -0.38, "parting_Al1–H11_Å": 3.01, "forming_H11–Sc12_Å": 2.27, "bonded": "Al to 2 Al and 1 Sc; C to 1 Sc; H to 1 Sc; H to 1 Al and 1 Sc; Sc to 3 Al; Br to 1 Sc (×2)"}}, "at_the_top": {"bonds_to_the_slab_Å": {"Al1–Sc(s)": [2.9], "Al1–Al(s)": [3.01], "H11–Sc(s)": [2.08], "Sc12–Al(s)": [2.87, 2.93, 2.97], "Br13–Sc(s)": [2.75], "Br14–Sc(s)": [2.72]}, "own_bonds_Å": {"Al1–Br2": 2.59, "Al1–C3": 2.0, "Al1–C7": 1.98, "Al1–H11": 2.02, "Al1–Sc12": 3.33, "Br2–Sc12": 2.6, "H11–Sc12": 2.07, "Sc12–Br13": 2.63, "Sc12–Br14": 2.68}, "bader_charge_e": -0.78, "bader_charges_e": {"Al1": 1.95, "Br2": -0.7, "C3": -0.74, "C7": -0.71, "Sc12": 1.55, "Br13": -0.68, "Br14": -0.67}, "work_function_eV": {"clean": 4.43, "with_it": 4.7}, "d_band_centre_of_the_bonded_atoms_when_clean_eV": 1.95, "largest_move_of_a_slab_atom_Å": 0.33, "wavenumbers_cm-1": "294i 23 33 35 51 61 72 84 102 107 116 120 130 139 151 169 185 189 197 219 227 280 519 564 574 630 663 676 734 1165 1197 1215 1347 1387 1391 1393 2809 2912 2934 2989 2997 3000", "structure_Å": "Al1 0.00 0.00 2.55; Br2 -1.89 -0.07 4.32; C3 0.64 1.88 2.77; H4 0.42 2.71 2.06; H5 1.73 1.90 2.94; H6 0.14 2.20 3.70; C7 1.02 -1.51 3.31; H8 2.05 -1.55 2.92; H9 0.54 -2.49 3.11; H10 1.07 -1.39 4.41; H11 -1.57 0.78 1.55; Sc12 -3.30 -0.17 2.14; Br13 -5.47 1.19 2.73; Br14 -3.98 -2.74 2.54; Sc(s) -0.28 1.52 0.09; Al(s) 1.20 -0.94 -0.05; Al(s) -3.14 1.59 -0.19; Al(s) -1.65 -1.04 -0.16; Al(s) -4.56 -0.89 -0.34; Sc(s) -5.99 1.52 0.05; Sc(s) -3.19 -3.41 0.01"}}, "notes": ["In rev-vdW-DF2, r²SCAN+rVV10 the top lies below the reactants or the products, so the barrier is only the rise to the higher of those."], "run_times": ["a search for a fragment's poses with the learned potential PET-MAD (75 atoms): 687 s on 16 vCPUs (AMD EPYC).", "a search for a step's saddles with the learned potential PET-MAD (78 atoms): 1,549 s on 16 vCPUs (AMD EPYC).", "rev-vdW-DF2 search for a saddle and its ends in our DFT code, with the learned potential PET-MAD choosing the steps, 2 runs (78 atoms): 390 to 791 s each on 16 vCPUs (AMD EPYC).", "rev-vdW-DF2 relaxation of a slab in our DFT code (64 atoms): 17 s on 16 vCPUs (AMD EPYC).", "rev-vdW-DF2 single point on a slab in our DFT code, with a search for lower electronic states, 3 runs (64 to 78 atoms): 14 to 194 s each on 16 vCPUs (AMD EPYC).", "r²SCAN+rVV10 single point on a slab in our DFT code, with a search for lower electronic states, 2 runs (64 to 78 atoms): 59 to 120 s each on 16 vCPUs (AMD EPYC).", "optB88-vdW single point on a slab in our DFT code, with a search for lower electronic states, 2 runs (64 to 78 atoms): 23 to 40 s each on 16 vCPUs (AMD EPYC).", "RPBE single point on a slab in our DFT code, with a search for lower electronic states, 2 runs (64 to 78 atoms): 12 to 30 s each on 16 vCPUs (AMD EPYC).", "searches for saddles and their ends with a learned potential, and not DFT (78 atoms): 14 s on one shared H100.", "rev-vdW-DF2 force constants of an adsorbate by finite differences in our DFT code, 3 runs (78 atoms): 259 to 401 s each on 16 vCPUs (AMD EPYC)."]}